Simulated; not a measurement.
{"property": "formation energy and charge levels of a defect in a 2D semiconductor or insulator", "host": "monolayer WSi₂N₄ (MoSi₂N₄ type (α₁))", "formula": "WSi2N4", "defect": "Sn on a site of Si", "symbol": "Sn_Si", "series": ["Atoms on a site of Si, in monolayer WSi₂N₄, with what is put in changing", "Monolayers with Sn on the site of a cation, with the host changing"], "method": "Plane-wave PAW DFT in our DFT code, on a free-standing monolayer that repeats only in its plane, with no symmetry and no vibrations. r²SCAN+rVV10 made 78 rough relaxations in a cell of 112 sites at one k-point, from different sites, remade bonds, random moves and net spins, and from the lowest neutral shapes among 120 relaxations in the learned potential PET-MAD and in another. r²SCAN+rVV10 relaxed the lowest few at each charge in the main cell of 252 sites at Γ, and HSE06, which has no dispersion here, relaxed the lowest few of those, and each charge's shape at the next. r²SCAN+rVV10 also tried HSE06's lowest. rev-vdW-DF2 relaxed only r²SCAN+rVV10's lowest, or failing that HSE06's. Each of these three functionals has its own lattice, which is held. Forces were brought under 0.025 eV/Å. The charges from −2 to +2 were tried. The screened hybrid is a single point on HSE06's structure. It is r²SCAN with a share of exact exchange that follows the sheet's calculated screening, from 11% at short range to 100% at long range. Spin–orbit coupling is only in the values that name it, which are single points with any moment along the normal. Each listed charge's lowest state in the main cell was tested by our DFT code's search for lower electronic states. A charged cell is corrected to a lone defect by our own form of the dielectric-slab correction (after Komsa and others, Phys. Rev. X 4, 031044), with r²SCAN+rVV10's static polarisabilities and the far atoms' potentials.", "lab_check_and_known_error": "This kind missed its lab check for levels, sites and ionisation energies, and passed it for the type of doping. The levels were measured by tunnelling in Mo and W dichalcogenides on substrates, while these sheets are free, and are themselves uncertain by 0.1 to 0.35 eV. With spin–orbit shifts added, HSE06's one-electron levels missed 21 measured depths by 0.30 eV on average (14% of the gap, against a mark of 10%), mostly by being shallower, and ordered 87% of clearly different pairs rightly. Its charge transition levels missed 12 by 0.29 eV (15%), the screened hybrid's by 0.27 (14%), and both ordered only 55% rightly. HSE06 had the measured type of doping in 24 of 26 cases, and the site, shape or spin in 10 of 14, some of them measured on thicker crystals, and two hosts' ionisation energies missed by 3% on average. Before doubtful measurements were set aside those were 25 of 29, 10 of 15 and, for three hosts, 6%. No formation energy was checked against a measurement. In r²SCAN+rVV10, and mostly in Mo and W dichalcogenides, a cell about twice as large moved formation energies and levels by 0.02 eV on average (under 1% of the mean energy or gap), though a shallow carrier's can move by 0.2. In that functional VASP repeated 49 formation energies to 0.02 eV on average (0.7% of their mean size), and 99 levels to under 0.01 eV (0.3% of the gap). In 59 cases from across this kind, a search with three times the starts found an HSE06 state that was over 0.1 eV lower (4% of a typical gap) at 10 of 195 charges, by up to 0.85 eV, though at none in a Mo or W dichalcogenide.", "definitions": "A defect counts as named while its guests stay near their sites and no other atom leaves its own by most of a bond. Other defects of the same atoms, such as swaps, weren't searched in full. Charge transition levels are thermodynamic, between the lowest shapes and spins found at each charge, and include the weakly screened energy of charging a sheet in vacuum. Of the band gaps, only the screened hybrid's and G₀W₀'s have that energy too, so a level just beyond another method's edge (a negative depth) can be inside a free sheet's gap. The screened hybrid's depths can be a few tenths of an eV too large, as its gap is mostly wider than G₀W₀'s and lacks spin–orbit coupling. A substrate or a dielectric would narrow the gap, and make donors and acceptors shallower. A carrier spreads over the cell if its mean weight on the outer half of the atoms is over 60% of that on all. A charge that is only such a carrier isn't counted, and a method that doesn't hold a charge has no value for its levels. A defect that is positive at mid-gap acts as a donor, and one that is negative as an acceptor, while a neutral one may still be a deep trap. There two charges are given where a level lies within 0.1 eV, and a neutral defect's spread carrier counts as given up. The screening length is 2π times the in-plane polarisability. One-electron levels are Kohn–Sham eigenvalues above that method's valence band, aligned by the far atoms with no charge correction. They're among the ten bands on either side of the last filled one, less those that spread over the cell. Without spin or spin–orbit coupling each holds two electrons. HSE06's solid reservoirs have r²SCAN+rVV10's cells, which are scaled to its own minimum unless they hold layers, chains or molecules. In a limit that is rich in one of the host's elements, the monolayer sets the other's, and no further compound is considered. A method in which the monolayer is unstable against its elements has no such limits. Heights count from the bent sheet, and nearest atoms are in Å from the defect's middle, with z along the normal. Moments are Hirshfeld's. A small v is a vacancy.", "notes": ["Sn_Si(0) is counted, in r²SCAN+rVV10 and the runs that start from it, with another shape. There: One Sn lies 1.86 Å outwards from a site of Si, with 3 N at 2.18 Å. From it, that site's other neighbours are 1 N at 3.71 Å.", "Sn_Si(-2) fits the model of its charge poorly, so its correction is less sure.", "At the charge +2, r²SCAN+rVV10 didn't hold a further hole at the defect.", "At the charge +1, r²SCAN+rVV10 didn't hold a further hole at the defect."], "host_values": {"lattice_constants_Å": {"HSE06": [2.889], "r²SCAN+rVV10": [2.892], "rev-vdW-DF2": [2.907]}, "bonds_in_HSE06_Å": {"Si–N": [1.73, 1.74], "W–N": [2.08]}, "band_gap_eV": {"HSE06": 2.64, "screened hybrid": 3.26, "r²SCAN+rVV10": 2.24, "rev-vdW-DF2": 2.08, "r²SCAN+rVV10 with spin–orbit coupling": 2.23, "G₀W₀ from r²SCAN, on HSE06's structure": 3.07}, "valence_band_from_the_vacuum_eV": {"HSE06": -5.48, "screened hybrid": -5.79, "r²SCAN+rVV10": -5.22, "rev-vdW-DF2": -5.35, "r²SCAN+rVV10 with spin–orbit coupling": -5.22}, "static_screening_length_in_r²SCAN+rVV10_Å": 46.8, "formation_energy_eV_per_formula_unit": {"HSE06": -7.08, "r²SCAN+rVV10": -7.95, "rev-vdW-DF2": -7.24}}, "formation_energy_when_neutral_eV": {"caution": "Some of these results are doubtful; see the notes after them.", "from α-Sn and diamond-structure Si": {"HSE06": 4.37, "r²SCAN+rVV10": 4.11, "rev-vdW-DF2": 3.68}, "notes_on_the_results": {"caution": ["At the charge 0, r²SCAN+rVV10 has another shape or spin than HSE06, and rev-vdW-DF2 starts from that."]}}, "charge_with_the_Fermi_level_at_mid_gap": {"HSE06": "-1", "screened hybrid": "-1", "r²SCAN+rVV10": "-1", "rev-vdW-DF2": "-1"}, "charges_stable_within_the_gap": {"HSE06": [0, -1, -2], "screened hybrid": [0, -1, -2]}, "charge_transition_levels": [{"transition": "(0/-1)", "caution": "Some of these results are doubtful; see the notes after them.", "from_the_vacuum_eV": {"HSE06": -4.57, "screened hybrid": -4.68, "r²SCAN+rVV10": -4.66, "rev-vdW-DF2": -4.77, "r²SCAN+rVV10 with spin–orbit coupling": -4.66}, "above_the_valence_band_eV": {"HSE06": 0.91, "screened hybrid": 1.11, "r²SCAN+rVV10": 0.55, "rev-vdW-DF2": 0.58, "r²SCAN+rVV10 with spin–orbit coupling": 0.55}, "below_the_conduction_band_eV": {"HSE06": 1.73, "screened hybrid": 2.15, "r²SCAN+rVV10": 1.69, "rev-vdW-DF2": 1.5, "r²SCAN+rVV10 with spin–orbit coupling": 1.67}, "notes_on_the_results": {"caution": ["At the charge 0, r²SCAN+rVV10 has another shape or spin than HSE06, and rev-vdW-DF2 starts from that."]}}, {"transition": "(-1/-2)", "from_the_vacuum_eV": {"HSE06": -3.82, "screened hybrid": -3.78, "r²SCAN+rVV10": -3.71, "rev-vdW-DF2": -3.85, "r²SCAN+rVV10 with spin–orbit coupling": -3.71}, "above_the_valence_band_eV": {"HSE06": 1.66, "screened hybrid": 2.01, "r²SCAN+rVV10": 1.51, "rev-vdW-DF2": 1.5, "r²SCAN+rVV10 with spin–orbit coupling": 1.51}, "below_the_conduction_band_eV": {"HSE06": 0.97, "screened hybrid": 1.25, "r²SCAN+rVV10": 0.73, "rev-vdW-DF2": 0.58, "r²SCAN+rVV10 with spin–orbit coupling": 0.72}}], "agreement_of_the_methods": "HSE06, r²SCAN+rVV10 and rev-vdW-DF2 agree on the sign of the formation energy from the elements, and span 0.69 eV, or 16% of the largest. HSE06, screened hybrid, r²SCAN+rVV10 and rev-vdW-DF2 agree on its charge at mid-gap. From the vacuum, the 4 functionals' (0/-1) levels span 0.20 eV, or 8% of HSE06's gap. From the vacuum, the 4 functionals' (-1/-2) levels span 0.14 eV, or 5% of HSE06's gap.", "states": [{"charge": 0, "method": "HSE06", "net_spin_μB": 0, "structure": "One Sn lies 0.23 Å outwards from a site of Si, with 4 N at 1.98 (×3) and 2.02 Å and 6 Si at 2.97 Å.", "Bader_charges_e": ["Sn +2.17"], "one_electron_levels_in_the_gap_eV": {"HSE06": [], "r²SCAN+rVV10 with spin–orbit coupling": ["0.26 (×2): empty"]}, "nearest_atoms": ["Sn 0.00 0.00 3.23", "N 0.00 0.00 1.21", "N 1.68 -0.97 3.64", "N 0.00 1.93 3.64", "N -1.68 -0.97 3.64", "Si -1.47 2.57 3.00", "Si 1.47 2.57 3.00", "Si -1.49 -2.56 3.00", "Si 1.50 -2.56 3.00", "Si 2.96 -0.02 3.00", "Si -2.96 -0.02 3.00"], "next_states_found": [{"higher_by_eV": {"HSE06": 0.3}, "net_spin_μB": 0, "structure": "One Sn lies 1.86 Å outwards from a site of Si, with 3 N at 2.19 Å. From it, that site's other neighbours are 1 N at 3.74 Å."}, {"higher_by_eV": {"HSE06": 0.65}, "net_spin_μB": 2, "structure": "One Sn lies 1.87 Å outwards from a site of Si, with 3 N at 2.19 Å. From it, that site's other neighbours are 1 N at 3.73 Å."}]}, {"charge": -1, "method": "HSE06", "net_spin_μB": 1, "structure": "One Sn lies 1.84 Å outwards from a site of Si, with 3 N at 2.18 Å. From it, that site's other neighbours are 1 N at 3.70 Å.", "largest_moments_μB": ["N 0.28", "W 0.06", "W 0.06", "W 0.06"], "Bader_charges_e": ["Sn +1.27"], "one_electron_levels_in_the_gap_eV": {"HSE06": ["0.81: down, empty, 52% on N, 43% on W, 5% on Si"], "r²SCAN+rVV10 with spin–orbit coupling": ["0.19: filled", "0.45: empty"]}, "charge_correction_eV": 1.14, "nearest_atoms": ["Sn 0.00 0.00 4.84", "N 0.00 0.00 1.14", "N 0.00 1.80 3.61", "N 1.56 -0.90 3.61", "N -1.56 -0.90 3.62", "Si -1.41 2.48 3.01", "Si 1.45 -2.46 3.01", "Si 1.41 2.48 3.01", "Si -2.86 -0.02 3.01", "Si -1.45 -2.46 3.01", "Si 2.86 -0.02 3.01"]}, {"charge": -2, "method": "HSE06", "net_spin_μB": 0, "structure": "One Sn lies 1.82 Å outwards from a site of Si, with 3 N at 2.16 Å. From it, that site's other neighbours are 1 N at 3.64 Å.", "Bader_charges_e": ["Sn +1.23"], "one_electron_levels_in_the_gap_eV": {"HSE06": ["0.46: filled, 48% on N, 47% on W, 5% on Si"], "r²SCAN+rVV10 with spin–orbit coupling": ["0.47 (×2): filled"]}, "charge_correction_eV": 4.59, "nearest_atoms": ["Sn 0.00 0.00 4.81", "N 0.00 0.00 1.18", "N 0.00 1.82 3.64", "N 1.57 -0.91 3.64", "N -1.58 -0.91 3.64", "Si -1.41 2.48 3.00", "Si 1.45 -2.46 3.01", "Si 2.86 -0.02 3.00", "Si 1.41 2.48 3.00", "Si -2.86 -0.02 3.01", "Si -1.45 -2.46 3.01"]}], "lowest_neutral_shapes_of_the_search": [{"method": "r²SCAN+rVV10, roughly, in the small cell", "above_the_lowest_eV": 0.0, "net_spin_μB": 0, "structure": "One Sn lies 0.22 Å outwards from a site of Si, with 4 N at 1.98 (×3) and 2.02 Å and 6 Si at 2.96 Å."}, {"method": "r²SCAN+rVV10, roughly, in the small cell", "above_the_lowest_eV": 0.03, "net_spin_μB": 0, "structure": "One Sn lies 1.86 Å outwards from a site of Si, with 3 N at 2.18 Å. From it, that site's other neighbours are 1 N at 3.74 Å."}], "run_times": ["r²SCAN+rVV10 single point in our DFT code (112 atoms): 21 s on 4 vCPUs (AMD EPYC).", "r²SCAN+rVV10 rough relaxations of the search, up to eight in turn, in our DFT code, 17 runs (112 atoms): 78 to 4,433 s each on 4 vCPUs (AMD EPYC, Intel Xeon).", "relaxations with a learned potential, and not DFT (112 atoms): 9 s on one shared H100.", "relaxations with the learned potential PET-MAD, and not DFT (112 atoms): 227 s on 16 vCPUs (Intel Xeon).", "r²SCAN+rVV10 single point in our DFT code, 5 runs (252 atoms): 49 to 202 s each on 16 vCPUs (AMD EPYC, Intel Xeon).", "r²SCAN+rVV10 relaxation in our DFT code, 7 runs (252 atoms): 63 to 266 s each on 16 vCPUs (AMD EPYC, Intel Xeon, Intel Xeon 6975P-C).", "HSE06 single point in our DFT code (252 atoms): 15 s on one H200.", "HSE06 relaxation in our DFT code, 4 runs (252 atoms): 13 to 20 s each on one H200.", "HSE06 relaxation in our DFT code, 2 runs (252 atoms): 564 to 723 s each on 16 vCPUs (AMD EPYC 9755, Intel Xeon).", "HSE06 search for a lower electronic state in our DFT code, in which at least one calculation stopped for want of memory, 3 runs (252 atoms): 1,455 to 4,026 s each on 16 vCPUs (AMD EPYC, AMD EPYC 9755, Intel Xeon).", "HSE06 search for a lower electronic state in our DFT code, 3 runs (252 atoms): 54 to 66 s each on one H100.", "r²SCAN+rVV10 search for a lower electronic state in our DFT code, 3 runs (252 atoms): 324 to 627 s each on 16 vCPUs (AMD EPYC, Intel Xeon).", "screened hybrid single point in our DFT code (252 atoms): 31 s on one H200.", "screened hybrid single point with a search for a lower electronic state in our DFT code, 3 runs (252 atoms): 51 to 152 s each on one H100.", "rev-vdW-DF2 single point in our DFT code (252 atoms): 57 s on 16 vCPUs (AMD EPYC).", "rev-vdW-DF2 relaxation with a search for a lower electronic state in our DFT code, 3 runs (252 atoms): 91 to 291 s each on 16 vCPUs (AMD EPYC).", "r²SCAN+rVV10 spin–orbit single point in our DFT code (252 atoms): 18 s on one H200.", "r²SCAN+rVV10 spin–orbit single point with a search for a lower electronic state in our DFT code, 3 runs (252 atoms): 27 to 45 s each on one H100."]}